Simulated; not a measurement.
{"formula": "Ag3SeF2", "space_group": "Immm", "property": "relaxed structure and formation energy", "method": {"name": "r²SCAN", "program": "dft", "known_error": "On oxides and halides in our tests, it missed measured formation enthalpies by 0.07 eV per atom and volumes by 1% on average. Its competing phases and elements may have used any of our builds. Put on one zero, their energies agreed within 0.13 meV per atom in nine of ten, but about one magnetic run in fifty ended in another state."}, "notes": ["A learned potential took the relaxation's first steps, and DFT finished it. No distortion of lower symmetry was looked for, except any that an order of spins or orbitals brings, so the crystal may be unstable against one.", "The hull is built from a list of measured and predicted phases of these elements, in the same method. Most of those were relaxed by a learned potential and then loosely by DFT, which in a few left the potential's cell as it was.", "In our tests the cohesive energies of 22 transition metals missed by 0.4 eV per atom on average, and a compound carries its elements' errors in proportion.", "The states at the Fermi level are averaged over about 0.1 eV.", "A label such as Ag1 counts that element's sites, in the structure's order.", "The formation energy is relative to fcc Ag, trigonal Se and F₂ molecules.", "Our list of phases has no other structure of this formula, so none was compared."], "structure": {"cell": {"a": 3.452, "b": 5.237, "c": 11.125}, "sites": [["Ag", "2a", 0, 0, 0], ["Ag", "4i", 0, 0, 0.3228], ["Se", "2d", 0.5, 0, 0.5], ["F", "4j", 0.5, 0, 0.1841]], "relaxed_in": "r²SCAN", "before_relaxation": {"source": "a calculated one from the Alexandria database", "space_group": "Immm", "cell": {"a": 3.495, "b": 5.282, "c": 11.463}, "sites": [["Ag", "2a", 0, 0, 0], ["Ag", "4i", 0, 0, 0.327], ["Se", "2d", 0.5, 0, 0.5], ["F", "4j", 0.5, 0, 0.1889]]}}, "values": {"formation_energy_eV_per_atom": -0.848, "energy_above_hull_meV_per_atom": 0, "cohesive_energy_eV_per_atom": 3.0, "band_gap_eV": 0.0, "states_at_fermi_level_per_eV_per_atom": 0.24, "unenhanced_sommerfeld_coefficient_mJ_per_K2_per_mol_of_atoms": 0.57, "density_g_per_cm3": 7.28, "volume_Å3_per_atom": 16.76, "magnetic_order": "none", "dimensions_of_bonding": 3, "is_polar": false, "nearest_neighbours_Å": {"Ag–F": 2.31, "Ag–Se": 2.62}, "neighbours": {"Ag1": "2 Se at 2.62 Å and 4 F at 2.68 Å", "Ag2": "4 F (2 at 2.31 and 2 at 2.62 Å, the nearest two 96° apart) and 2 Se at 2.62 Å [AgF₄Se₂ octahedron, uneven bonds, angles 82 to 96°]", "Se": "6 Ag at 2.62 Å", "F": "6 Ag (2 at 2.31, 2 at 2.62 and 2 at 2.68 Å, the nearest two 96° apart)"}, "shortest_distances_of_other_pairs_Å": {"Ag–Ag": 3.45}, "lowest_mixture_of_other_formulas": [{"formula": "Ag3SeF", "space_group": "P2_1/c", "share_of_atoms": 0.648, "formation_energy_eV_per_atom": -0.573, "structure_is_from": "OQMD"}, {"formula": "SeF4", "space_group": "P2_12_12_1", "share_of_atoms": 0.185, "formation_energy_eV_per_atom": -1.802, "structure_is_from": "the Materials Project"}, {"formula": "Ag2F", "space_group": "P-3m1", "share_of_atoms": 0.167, "formation_energy_eV_per_atom": -0.847, "structure_is_from": "the Materials Project"}], "energy_above_that_mixture_meV_per_atom": -2}, "notes_on_the_results": {"notes": ["Through its 2 Se and 4 F, each Ag shares edges with 12 Ag, and corners with 6 Ag (Ag–F/Se–Ag 172 to 180°).", "No lower state came from starting with parallel or opposed spins."]}, "run_times": {"relaxation_and_ground_state": ["The learned potential PET-MAD, first guess at the structure, which DFT may not use (6 atoms): 10 s on 4 vCPUs (AMD EPYC).", "r²SCAN single point, 9 runs: from 7 s (6 atoms, 432 k-points, light settings) to 18 s (12 atoms, 160 k-points, spin-polarised, light settings) on 4 vCPUs (AMD EPYC), summing to 2.0 min.", "r²SCAN single point (12 atoms, 216 k-points, spin-polarised, light settings): 10 s on 16 vCPUs (AMD EPYC).", "r²SCAN relaxation (6 atoms, 432 k-points, 7 steps): 25 s on 4 vCPUs (AMD EPYC).", "r²SCAN relaxation (6 atoms, 960 k-points, 6 steps): 15 s on 16 vCPUs (AMD EPYC).", "r²SCAN single point with band energies (6 atoms, 480 k-points, bands at 408 k-points): 7 s on 16 vCPUs (AMD EPYC).", "Together these used 19 vCPU-minutes."]}}